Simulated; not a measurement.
{"series": "Guests put into the same voids of amorphous W₃₉Si₂₃N₃₈, in which only the guest changes", "guest": "Cu", "host": "amorphous W₃₉Si₂₃N₃₈", "what": "One extra Cu atom, put in turn into each cell's roomiest void and the roomiest that lies 4.5 Å or more from that, and the lowest way that was found out of the place in which it comes to rest. That can be the site of a host atom, which it has pushed away. These are single hops, often uphill or with neighbours moving too, and not a path across the film.", "method": "Plane-wave PAW DFT in our DFT code, in neutral cells at the host's own lattice, with a Gaussian smearing of 0.1 eV and no vibrational terms. r²SCAN relaxed the atoms to about 0.025 eV/Å, and ran climbing-image elastic bands to 0.06, at the one k-point (¼, ¼, ¼) and without the program's default test that a top has only one unstable direction. Its energies are single points with a search for lower electronic states, on a shifted 2×2×2 mesh, with a smooth cutoff centred on 510 eV, and are extrapolated to no smearing. PBEsol and RPBE have the same structures, scaled to the host's volume in that functional, with no relaxation or search of their own, so a very low barrier can come out negative. They start from r²SCAN's state, or for a foreign guest from V to Ni afresh, with a moment on it.", "search": "The learned potential PET-MAD-S 1.6 let the guest fall, up to six times, to any lower state that it found within 2 Å or behind a barrier under 0.3 eV. It then pulled it in up to 16 directions until it rested in a well 2 Å or more away, and relaxed up to six of those paths. r²SCAN ran up to four of the lowest. From r²SCAN's start, the learned potential PET-MAD then made bands to up to 32 points around the guest, and r²SCAN ran up to three of the lowest. Where r²SCAN met a lower start, both searches proposed again from there, for up to six rounds in all. r²SCAN's lowest band from the last start that moves the guest 1.8 Å or more is given, with any that ends in a well preferred.", "definitions": "The solution energy is the cell's with the guest, less the host's and that of an atom of the guest's element. Where the host relaxed to a lower state once the guest was taken out, that state is the reference (host_settled_by_eV). The barrier is the path's top over its start, and the top over the element is the sum of those two. Any settling of the glass along the path counts in its top and end. An element's reference is its crystal, relaxed in each functional: face-centred cubic Cu. A rate is (kT/h) exp(−barrier/kT), with that prefactor assumed, for a guest that is already at the start. It ignores the hop back, and so is no rate of diffusion. Neighbours lie within 0.45 Å of the sum of the two covalent radii. Charges and volumes are Bader's, and are null where the program warned of unstable basins at or beside the guest, and for Be, whose charges proved erratic. Moments are Hirshfeld's, and in a host that is otherwise no magnet a small one on the cell alone may be an artefact. atoms_near lists those within 3.6 Å of the guest, by their x, y and z from it in Å. band is at the one k-point, and gives each image's distance of the guest from its start in Å, and its energy in eV. Of the other bands, an unfinished one was usually stopped as too high, so its top is no saddle, and one to no well ends under 0.05 eV below its top. band's_warnings are the program's own codes. estimated_change_at_a_relaxed_volume_eV comes from the pressures and the bulk modulus, and isn't included in any value.", "lab_check": "This missed its check. It rests on three loose measurements of Cu's activation energy, with a mark of 25% on average. The last probably includes the energy of solution, and our mean top over the element is 58% under it. We found no value that we could use for amorphous Ta–N, Ta–Si–N, Ti–Si–N, W–N or a carbide. In 32 scored cases in metallic glasses the same barrier was on average 53% off, and too low in all. So these single hops' barriers and rates shouldn't be taken for those of long-range diffusion. No solution energy was checked.", "known_errors": "Sites differ, so in nitrides and carbides a case's mean solution energy has a standard error of about 0.24 eV (34% of its typical size), and its mean barrier one of 0.23 eV (18%). In other hosts those are 0.16 eV (26%) and 0.18 eV (16%). A missed path leaves a barrier too high, and a missed site leaves a solution energy too high and usually its barrier too low. A settling of the glass that no run exposed counts as binding, and leaves a solution energy too low. The later rounds of the search lowered the first round's top by over 0.1 eV in 161 of 791 voids. In 5% of hops the motion across the top is chiefly the host's, so the barrier of the guest's own step may differ. In 15 cases, a search twice as hard from another seed moved 90 solution energies by a mean of 0.24 eV (31% of their mean size): 22 down and 14 up by over 0.1 eV, and at worst by 2.0. It moved 88 barriers by a mean of 0.29 eV (22% of their mean size): 22 down and 24 up by over 0.1 eV, and at worst by 2.5. It moved those 15 cases' mean barriers by a mean of 0.16 eV (12% of their mean size). Going from the one k-point to the mesh moved 1309 barriers of voids and vacancies by a mean of 0.05 eV (5% of their mean size), and a 3×3×3 mesh then moved 16 voids' barriers by a mean of 0.02 eV (1% of their mean size). VASP's r²SCAN, on the same structures, differed from 23 barriers by a mean of 0.005 eV (0.5% of their mean size). The test of a top's order left 13 voids' barriers unchanged, 12 of them in metallic glasses. Three more, in trial cells of nitrides, gave no comparison, as the repeat found a lower start. No larger cell was tried.", "the_host": {"cells": "3 periodic cells with no surface, chosen from four or five for a low energy and no strong Bragg peak, though so small a cell can be partly ordered or demixed. Learned potentials quenched them from the melt (NEP89, under 1 GPa, at about 7 and 30 K/ps), with springs to keep hot anions from pairing. The learned PET-MAD-S 1.6 annealed each briefly and kept whichever of 330 or more local disturbances, swaps of unlike atoms among them, lowered it, and r²SCAN relaxed it to about zero stress. Such a glass can still settle further, and a deposited film can be more porous, less pure or crystalline.", "atoms_in_a_cell": {"N": 43, "Si": 26, "W": 43}, "in_r²SCAN_without_spin": {"density_g_cm3": 10.99, "one_cell's_rough_bulk_modulus_GPa": 190, "states_at_the_Fermi_level_per_eV_and_atom": 0.27, "mean_Bader_charges_e": {"N": -1.89, "Si": 1.61, "W": 0.91}}}, "over_the_voids": {"solution_energy_eV": {"count": 6, "mean": {"PBEsol": 0.17, "RPBE": 0.42}, "r²SCAN's_range": [0.08], "r²SCAN's_standard_error": 0.09, "methods'_agreement_beyond_0.05_eV": {"on_each_member's_sign": {"agree": 4, "disagree": 1, "too_close_to_tell": 1}, "on_each_pair's_order": {"agree": 12, "disagree": 1, "too_close_to_tell": 2}}}, "barrier_eV": {"count": 6, "mean": {"r²SCAN": 0.85, "PBEsol": 0.89, "RPBE": 0.83}, "r²SCAN's_range": [1.52], "r²SCAN's_standard_error": 0.18, "methods'_agreement_beyond_0.05_eV": {"on_each_member's_sign": {"agree": 6, "disagree": 0}, "on_each_pair's_order": {"agree": 14, "disagree": 0, "too_close_to_tell": 1}}}, "top_over_the_element_eV": {"count": 6, "mean": {"r²SCAN": 1.18, "PBEsol": 1.06, "RPBE": 1.25}, "r²SCAN's_range": [1.67], "r²SCAN's_standard_error": 0.16, "methods'_agreement_beyond_0.05_eV": {"on_each_member's_sign": {"agree": 6, "disagree": 0}, "on_each_pair's_order": {"agree": 12, "disagree": 1, "too_close_to_tell": 2}}}}, "voids": [{"cell": 1, "solution_energy_eV": {"RPBE": 0.39}, "barrier_eV": {"r²SCAN": 0.47, "RPBE": 0.6}, "top_over_the_element_eV": {"PBEsol": 0.9, "RPBE": 1.0}, "end_over_start_eV": {"r²SCAN": 0.38, "PBEsol": 0.44, "RPBE": 0.51}, "log10_of_the_hop's_rate_per_s": {"100 °C": {"r²SCAN": 6.5, "PBEsol": 5.2, "RPBE": 4.8, "spread": 1.7}, "400 °C": {"r²SCAN": 9.6, "PBEsol": 8.9, "RPBE": 8.6, "spread": 1.0}}, "in_r²SCAN": {"start's_distance_from_the_void_Å": 1.1, "at_the_start": {"neighbours": {"N": {"count": 2, "shortest_Å": 1.98, "mean_Å": 2.08}, "Si": {"count": 2, "shortest_Å": 2.43, "mean_Å": 2.49}, "W": {"count": 3, "shortest_Å": 2.59, "mean_Å": 2.82}}, "charge_e": 0.37, "volume_Å³": 13.1, "moment_μB": 0.0, "atoms_near": "N 0.58 0.38 -1.85; N 1.60 0.72 1.29; Si 0.09 1.69 1.75; Si -2.10 -1.32 0.52; W -1.44 0.68 -2.04; W -2.14 0.98 1.45; N -1.08 -2.74 0.05; N -2.36 1.71 -0.52; W -0.82 2.98 -0.33; Si 3.04 0.78 0.22; Si 1.88 -0.33 2.69; N -1.53 -1.47 -2.54; N 0.59 -1.44 2.93; Si 1.57 -0.23 -3.07; N 3.33 -0.93 -0.16; Si -1.01 -2.93 -1.70"}, "host_atoms_displaced_over_1_Å_at_the_start": {"Si": 1}, "rise_in_the_cell's_pressure_on_insertion_GPa": 1.67, "estimated_change_at_a_relaxed_volume_eV": {"solution_energy": -0.1, "barrier": 0.04}, "at_the_top": {"neighbours": {"N": {"count": 3, "shortest_Å": 2.02, "mean_Å": 2.2}, "Si": {"count": 1, "shortest_Å": 2.86, "mean_Å": 2.86}, "W": {"count": 2, "shortest_Å": 2.69, "mean_Å": 2.99}}, "charge_e": 0.67, "volume_Å³": 12.5, "moment_μB": 0.0}, "moving_most_across_the_top": "the guest", "at_the_end": {"neighbours": {"N": {"count": 3, "shortest_Å": 2.05, "mean_Å": 2.06}, "Si": {"count": 1, "shortest_Å": 2.65, "mean_Å": 2.65}, "W": {"count": 1, "shortest_Å": 2.69, "mean_Å": 2.69}}, "charge_e": 0.66, "volume_Å³": 12.6, "moment_μB": 0.0}, "jump_Å": 2.05, "neighbours_left_behind": 6, "other_atoms_that_moved_over_1_Å": [], "band": [[0.0, 0.0], [0.3, 0.07], [0.6, 0.2], [1.1, 0.42], [1.4, 0.5], [1.7, 0.47], [2.0, 0.37]], "other_bands'_tops_eV": ["0.50", "1.64", "2.05 (unfinished)"], "moved_with_spin": false, "rise_in_the_cell's_pressure_from_start_to_top_GPa": -0.5}}, {"cell": 1, "solution_energy_eV": {"r²SCAN": 0.08, "PBEsol": -0.02, "RPBE": 0.2}, "barrier_eV": {"r²SCAN": 1.12, "PBEsol": 1.08, "RPBE": 1.07}, "top_over_the_element_eV": {"r²SCAN": 1.2, "PBEsol": 1.06, "RPBE": 1.27}, "end_over_start_eV": {"r²SCAN": 0.87, "PBEsol": 0.78, "RPBE": 0.84}, "log10_of_the_hop's_rate_per_s": {"100 °C": {"r²SCAN": -2.2, "PBEsol": -1.7, "RPBE": -1.5, "spread": 0.7}, "400 °C": {"r²SCAN": 4.8, "PBEsol": 5.0, "RPBE": 5.2, "spread": 0.4}}, "host_settled_by_eV": {"r²SCAN": 0.07}, "in_r²SCAN": {"start's_distance_from_the_void_Å": 1.7, "at_the_start": {"neighbours": {"N": {"count": 1, "shortest_Å": 1.98, "mean_Å": 1.98}, "Si": {"count": 2, "shortest_Å": 2.24, "mean_Å": 2.53}, "W": {"count": 3, "shortest_Å": 2.83, "mean_Å": 3.09}}, "charge_e": 0.11, "volume_Å³": 15.6, "moment_μB": 0.0, "atoms_near": "N -0.59 0.30 1.87; Si 1.23 0.23 -1.86; N 0.77 -2.43 0.83; Si -0.07 1.94 2.06; W -1.47 -1.16 -2.13; N -0.58 2.77 0.60; Si 0.79 -2.79 -0.94; Si -2.04 -0.63 2.27; N 2.99 -0.90 0.40; W 1.54 2.81 -0.17; W -0.38 2.44 -2.06; Si 2.11 -1.78 1.65; N -1.69 1.00 -2.57; N 1.56 2.35 1.94"}, "host_atoms_displaced_over_1_Å_at_the_start": {"N": 1}, "rise_in_the_cell's_pressure_on_insertion_GPa": 0.15, "estimated_change_at_a_relaxed_volume_eV": {"solution_energy": -0.01, "barrier": -0.04}, "at_the_top": {"neighbours": {"N": {"count": 1, "shortest_Å": 2.12, "mean_Å": 2.12}, "Si": {"count": 3, "shortest_Å": 2.4, "mean_Å": 2.59}, "W": {"count": 2, "shortest_Å": 2.43, "mean_Å": 2.71}}, "charge_e": 0.13, "volume_Å³": 15.0, "moment_μB": 0.0, "atoms_near": "N 1.83 -0.59 0.88; Si 1.98 -1.01 -0.91; W -0.62 0.80 -2.21; N -0.34 -0.36 2.50; Si 0.86 -1.55 1.89; N -1.87 -1.91 0.51; Si -0.98 1.26 2.27; N 0.51 2.14 1.99; N -1.88 -0.93 -2.11; W 0.03 -1.83 -2.36; N -2.48 1.48 -1.29; N -2.58 1.11 1.68; N 0.62 -3.10 1.12; Si -2.93 -1.64 -0.88; Si -3.33 1.16 0.13; Si 3.13 0.17 1.68; Si -1.03 -3.39 0.47"}, "moving_most_across_the_top": "the guest", "at_the_end": {"neighbours": {"N": {"count": 1, "shortest_Å": 2.01, "mean_Å": 2.01}, "Si": {"count": 3, "shortest_Å": 2.53, "mean_Å": 2.65}, "W": {"count": 2, "shortest_Å": 2.52, "mean_Å": 2.62}}, "charge_e": 0.21, "volume_Å³": 13.4, "moment_μB": 0.0}, "jump_Å": 2.93, "neighbours_left_behind": 5, "other_atoms_that_moved_over_1_Å": [], "band": [[0.0, 0.0], [0.5, 0.04], [1.1, 0.39], [1.6, 0.95], [2.2, 1.15], [2.6, 1.03], [2.9, 0.89]], "other_bands'_tops_eV": ["1.21", "1.21", "2.01 (unfinished)", "2.28 (unfinished)"], "moved_with_spin": false, "rise_in_the_cell's_pressure_from_start_to_top_GPa": 0.47}}, {"cell": 2, "solution_energy_eV": {"PBEsol": 0.09, "RPBE": 0.36}, "barrier_eV": {"PBEsol": 0.42, "RPBE": 0.37}, "top_over_the_element_eV": {"PBEsol": 0.5, "RPBE": 0.73}, "end_over_start_eV": {"PBEsol": 0.05, "RPBE": 0.03}, "log10_of_the_hop's_rate_per_s": {"100 °C": {"r²SCAN": 8.3, "PBEsol": 7.2, "RPBE": 7.9, "spread": 1.1}, "400 °C": {"r²SCAN": 10.6, "PBEsol": 10.0, "RPBE": 10.4, "spread": 0.6}}, "in_r²SCAN": {"start's_distance_from_the_void_Å": 1.6, "at_the_start": {"neighbours": {"N": {"count": 3, "shortest_Å": 2.11, "mean_Å": 2.32}, "Si": {"count": 3, "shortest_Å": 2.29, "mean_Å": 2.5}, "W": {"count": 4, "shortest_Å": 2.86, "mean_Å": 3.11}}, "charge_e": 0.35, "volume_Å³": 13.2, "moment_μB": 0.0, "cell's_moment_μB": 0.5}, "host_atoms_displaced_over_1_Å_at_the_start": {}, "rise_in_the_cell's_pressure_on_insertion_GPa": -0.12, "estimated_change_at_a_relaxed_volume_eV": {"solution_energy": 0.0, "barrier": 0.0}, "at_the_top": {"neighbours": {"N": {"count": 2, "shortest_Å": 1.96, "mean_Å": 2.17}, "Si": {"count": 1, "shortest_Å": 2.24, "mean_Å": 2.24}}, "charge_e": 0.44, "volume_Å³": 14.1, "moment_μB": 0.0, "cell's_moment_μB": 0.5}, "moving_most_across_the_top": "the guest", "at_the_end": {"neighbours": {"N": {"count": 2, "shortest_Å": 1.99, "mean_Å": 2.02}, "Si": {"count": 3, "shortest_Å": 2.21, "mean_Å": 2.6}, "W": {"count": 2, "shortest_Å": 2.94, "mean_Å": 3.09}}, "charge_e": 0.32, "volume_Å³": 14.3, "moment_μB": 0.0, "cell's_moment_μB": 0.5}, "jump_Å": 1.88, "neighbours_left_behind": 6, "other_atoms_that_moved_over_1_Å": [], "band": [[0.0, 0.0], [0.6, 0.04], [0.9, 0.14], [1.3, 0.35], [1.5, 0.24], [1.7, 0.09], [1.9, 0.02]], "other_bands'_tops_eV": ["0.86", "0.86 (unfinished)", "1.29 (unfinished)", "1.30 (unfinished)"], "moved_with_spin": false, "rise_in_the_cell's_pressure_from_start_to_top_GPa": 0.01}}, {"cell": 2, "solution_energy_eV": {"r²SCAN": 0.14, "PBEsol": -0.11, "RPBE": 0.24}, "barrier_eV": {"r²SCAN": 1.52, "PBEsol": 1.72, "RPBE": 1.5}, "top_over_the_element_eV": {"r²SCAN": 1.67, "PBEsol": 1.62, "RPBE": 1.74}, "end_over_start_eV": {"PBEsol": 1.55}, "log10_of_the_hop's_rate_per_s": {"100 °C": {"r²SCAN": -7.7, "PBEsol": -10.4, "RPBE": -7.4, "spread": 3.0}, "400 °C": {"r²SCAN": 1.7, "PBEsol": 0.3, "RPBE": 1.9, "spread": 1.6}}, "in_r²SCAN": {"start's_distance_from_the_void_Å": 0.4, "at_the_start": {"neighbours": {"N": {"count": 2, "shortest_Å": 2.05, "mean_Å": 2.23}, "Si": {"count": 1, "shortest_Å": 2.64, "mean_Å": 2.64}, "W": {"count": 7, "shortest_Å": 2.55, "mean_Å": 2.87}}, "charge_e": 0.07, "volume_Å³": 13.0, "moment_μB": 0.0, "cell's_moment_μB": 0.6}, "host_atoms_displaced_over_1_Å_at_the_start": {}, "rise_in_the_cell's_pressure_on_insertion_GPa": 0.18, "estimated_change_at_a_relaxed_volume_eV": {"solution_energy": 0.0, "barrier": -0.03}, "at_the_top": {"neighbours": {"N": {"count": 2, "shortest_Å": 1.94, "mean_Å": 2.18}, "W": {"count": 6, "shortest_Å": 2.46, "mean_Å": 2.74}}, "charge_e": 0.18, "volume_Å³": 11.9, "moment_μB": 0.0, "atoms_near": "N -0.37 -1.78 0.66; N 2.40 -0.35 -0.02; W 1.73 1.33 -1.15; N 1.20 0.35 2.24; W -2.01 -0.79 1.41; W -1.36 2.20 0.10; W 1.14 -2.20 -0.79; N -2.54 0.64 0.11; N -0.08 2.32 -1.39; W 0.07 1.99 2.08; Si 2.72 -0.11 1.64; W -0.09 -1.62 -2.94; W -1.76 -3.00 -0.21"}, "moving_most_across_the_top": "the guest", "at_the_end": {"neighbours": {"N": {"count": 3, "shortest_Å": 1.95, "mean_Å": 2.06}, "Si": {"count": 1, "shortest_Å": 2.74, "mean_Å": 2.74}, "W": {"count": 6, "shortest_Å": 2.57, "mean_Å": 2.72}}, "charge_e": 0.26, "volume_Å³": 11.3, "moment_μB": 0.0}, "jump_Å": 2.23, "neighbours_left_behind": 6, "other_atoms_that_moved_over_1_Å": ["W 1.0"], "band": [[0.0, 0.0], [0.1, 0.39], [0.1, 0.49], [0.3, 0.48], [0.8, 0.98], [1.6, 1.57], [2.2, 1.38]], "other_bands'_tops_eV": ["1.64", "2.72 (unfinished)", "2.79 (unfinished)"], "moved_with_spin": false, "rise_in_the_cell's_pressure_from_start_to_top_GPa": 0.82}}, {"cell": 3, "solution_energy_eV": {"PBEsol": 0.54, "RPBE": 0.88}, "barrier_eV": {"PBEsol": 0.53, "RPBE": 0.6}, "top_over_the_element_eV": {"PBEsol": 1.07, "RPBE": 1.48}, "end_over_start_eV": {"PBEsol": 0.31, "RPBE": 0.42}, "log10_of_the_hop's_rate_per_s": {"100 °C": {"r²SCAN": 3.3, "PBEsol": 5.7, "RPBE": 4.8, "spread": 2.4}, "400 °C": {"r²SCAN": 7.8, "PBEsol": 9.2, "RPBE": 8.6, "spread": 1.4}}, "in_r²SCAN": {"start's_distance_from_the_void_Å": 0.8, "at_the_start": {"neighbours": {"N": {"count": 3, "shortest_Å": 1.99, "mean_Å": 2.08}, "Si": {"count": 1, "shortest_Å": 2.75, "mean_Å": 2.75}, "W": {"count": 2, "shortest_Å": 2.65, "mean_Å": 2.79}}, "charge_e": 0.63, "volume_Å³": 12.3, "moment_μB": 0.0, "atoms_near": "N -0.46 -0.26 1.92; N 0.91 -0.65 -1.77; N -0.86 1.96 -0.40; W 2.33 0.43 -1.18; Si 0.71 2.43 -1.08; N -2.79 -0.06 -0.39; Si -1.39 -1.72 1.91; W 1.41 0.09 2.57; N 2.79 0.34 0.97; N -1.47 -2.56 0.38; Si -2.36 1.48 -1.19; Si -1.30 2.61 1.20; Si 1.28 -2.34 -1.81; Si -2.68 -1.75 -0.58; N 1.62 -2.11 2.08; W 2.33 2.29 1.15; N -2.53 1.52 1.85"}, "host_atoms_displaced_over_1_Å_at_the_start": {}, "rise_in_the_cell's_pressure_on_insertion_GPa": 0.19, "estimated_change_at_a_relaxed_volume_eV": {"solution_energy": 0.0, "barrier": 0.0}, "at_the_top": {"neighbours": {"N": {"count": 3, "shortest_Å": 1.91, "mean_Å": 2.01}, "Si": {"count": 2, "shortest_Å": 2.45, "mean_Å": 2.56}, "W": {"count": 4, "shortest_Å": 2.7, "mean_Å": 2.98}}, "charge_e": 0.57, "volume_Å³": 11.4, "moment_μB": 0.0, "atoms_near": "N 0.78 0.16 1.74; N -2.01 -0.25 -0.13; N 1.62 -0.61 -1.15; Si 0.49 -0.32 -2.38; Si -2.20 0.47 1.46; W -1.24 -2.35 -0.48; W 1.76 -2.03 0.40; N 0.24 1.38 -2.42; N -1.31 1.92 1.57; N -0.79 -1.49 -2.52; N 1.88 2.45 0.46; W 0.55 2.27 2.15; N 0.52 -3.18 -0.89; W 0.12 -1.11 3.15; N -1.81 -0.56 2.78; W 1.49 2.55 -1.74; N 3.37 -0.34 0.64; Si 3.29 -0.06 -1.13; Si -3.38 0.33 -1.06; W 2.64 0.14 2.40"}, "moving_most_across_the_top": "W, 2.7 Å from the guest", "at_the_end": {"neighbours": {"N": {"count": 3, "shortest_Å": 1.91, "mean_Å": 1.99}, "Si": {"count": 2, "shortest_Å": 2.48, "mean_Å": 2.59}, "W": {"count": 4, "shortest_Å": 2.67, "mean_Å": 2.98}}, "charge_e": 0.56, "volume_Å³": 11.7, "moment_μB": 0.0}, "jump_Å": 2.46, "neighbours_left_behind": 5, "other_atoms_that_moved_over_1_Å": [], "band": [[0.0, 0.0], [0.3, 0.04], [0.9, 0.32], [1.4, 0.52], [1.9, 0.51], [2.3, 0.73], [2.4, 0.63], [2.5, 0.5]], "other_bands'_tops_eV": ["0.52 (to no well)", "1.38 (unfinished)", "1.38 (unfinished)", "2.61 (unfinished)"], "moved_with_spin": false, "rise_in_the_cell's_pressure_from_start_to_top_GPa": 0.2}}, {"cell": 3, "solution_energy_eV": {"PBEsol": 0.17, "RPBE": 0.42}, "barrier_eV": {"PBEsol": 1.02, "RPBE": 0.86}, "top_over_the_element_eV": {"PBEsol": 1.19, "RPBE": 1.29}, "end_over_start_eV": {"PBEsol": 0.43}, "log10_of_the_hop's_rate_per_s": {"100 °C": {"r²SCAN": 0.5, "PBEsol": -0.9, "RPBE": 1.2, "spread": 2.1}, "400 °C": {"r²SCAN": 6.3, "PBEsol": 5.5, "RPBE": 6.7, "spread": 1.2}}, "in_r²SCAN": {"start's_distance_from_the_void_Å": 0.6, "at_the_start": {"neighbours": {"N": {"count": 2, "shortest_Å": 2.01, "mean_Å": 2.03}, "Si": {"count": 4, "shortest_Å": 2.37, "mean_Å": 2.6}, "W": {"count": 4, "shortest_Å": 2.61, "mean_Å": 2.69}}, "charge_e": 0.15, "volume_Å³": 11.3, "moment_μB": 0.0, "atoms_near": "N 0.78 -0.06 1.86; N -0.80 1.82 0.43; Si 0.56 1.15 -1.99; Si -0.40 -2.25 -1.02; W 1.69 -1.19 -1.60; W -1.03 0.76 2.32; Si -2.34 -0.91 0.96; W 2.17 -1.23 1.07; W -2.44 1.21 -0.59; N -1.78 -2.21 -0.03; Si 0.62 2.77 0.32; N -1.14 1.33 -2.34; N 1.28 2.58 -1.31; N 0.77 -2.64 1.79; N 1.78 2.48 1.49; Si 0.38 -1.53 3.08"}, "host_atoms_displaced_over_1_Å_at_the_start": {}, "rise_in_the_cell's_pressure_on_insertion_GPa": 1.38, "estimated_change_at_a_relaxed_volume_eV": {"solution_energy": -0.04, "barrier": -0.07}, "at_the_top": {"neighbours": {"N": {"count": 1, "shortest_Å": 1.84, "mean_Å": 1.84}, "Si": {"count": 3, "shortest_Å": 2.46, "mean_Å": 2.62}, "W": {"count": 4, "shortest_Å": 2.4, "mean_Å": 2.94}}, "charge_e": 0.15, "volume_Å³": 12.6, "moment_μB": 0.0, "atoms_near": "N -0.53 0.14 1.76; W 0.71 -1.29 -1.89; Si -0.50 1.07 -2.16; Si 2.43 0.22 -0.73; N -1.99 1.90 0.17; Si -0.54 2.79 0.06; N 0.62 2.51 1.25; Si -1.42 -2.17 -1.27; W 1.64 -2.16 1.00; N -0.36 -2.50 1.48; N 0.17 2.56 -1.54; Si -0.77 -1.31 2.70; W -2.30 0.90 1.90; N 1.58 -2.86 -0.83; W 0.37 1.52 3.00; N -2.21 1.24 -2.42; N -2.80 -2.11 -0.33"}, "moving_most_across_the_top": "the guest", "at_the_end": {"neighbours": {"N": {"count": 2, "shortest_Å": 1.9, "mean_Å": 2.13}, "Si": {"count": 2, "shortest_Å": 2.23, "mean_Å": 2.54}, "W": {"count": 4, "shortest_Å": 2.6, "mean_Å": 2.73}}, "charge_e": -0.04, "volume_Å³": 12.6, "moment_μB": 0.0}, "jump_Å": 2.25, "neighbours_left_behind": 6, "other_atoms_that_moved_over_1_Å": ["W 1.2"], "band": [[0.0, 0.0], [0.1, 0.14], [0.2, 0.68], [0.4, 0.75], [1.1, 0.95], [2.0, 0.47], [2.2, 0.32]], "other_bands'_tops_eV": ["0.95", "2.22 (unfinished)", "2.57 (unfinished)"], "moved_with_spin": false, "rise_in_the_cell's_pressure_from_start_to_top_GPa": 0.83}}], "run_times": ["a search for paths on the learned potential PET-MAD-S 1.6 (113 atoms): 3,138 s on 16 vCPUs (AMD EPYC).", "r²SCAN relaxations and elastic bands in our DFT code, for a guest in a void, 14 runs (113 atoms): 37 to 74 s each on one H200.", "searches for saddles and their ends with the learned potential PET-MAD, and not DFT, 6 runs (113 atoms): 1,161 to 4,841 s each on 16 vCPUs (AMD EPYC, Intel Xeon).", "a search for paths on the learned potential PET-MAD-S 1.6, 2 runs (113 atoms): 921 to 957 s each on 4 vCPUs (Intel Xeon).", "searches for lower electronic states, and single points in r²SCAN, PBEsol and RPBE, in our DFT code, 9 runs (112 to 113 atoms): 32 to 114 s each on one H200.", "r²SCAN relaxation of an element's crystal in our DFT code (1 atoms): 9 s on 8 vCPUs (AMD EPYC).", "PBEsol relaxation of an element's crystal in our DFT code (1 atoms): 7 s on 8 vCPUs (AMD EPYC).", "RPBE relaxation of an element's crystal in our DFT code (1 atoms): 8 s on 8 vCPUs (AMD EPYC).", "searches for lower electronic states, and single points in r²SCAN, PBEsol and RPBE, in our DFT code (112 atoms): 30 s on one H100."]}